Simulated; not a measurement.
{"formula": "VRh3Pt12", "space_group": "P4/mmm", "property": "plasma frequency and Fermi velocity", "method": {"name": "r²SCAN", "program": "The DFT code and BoltzTraP2 26.3.1", "known_error": "In our tests on 28 metals, its plasma frequencies missed the measured ones by 13% in the median and were mostly too high, most of all in the magnets Fe and FeSn, at 1.7 and 2.6 times the measured."}, "notes": ["BoltzTraP2 interpolated the bands from 10710 irreducible k-points. The sums over the Fermi surface are at 300 K, without spin–orbit coupling. The plasma frequency is Drude's, unscreened. All electrons are taken to have one mean free path λ, which isn't calculated. Correlations that make electrons heavier are left out.", "These are the figures of the magnetic order that is given, and can change much with that order.", "The remaining notes are on the crystal's structure and ground state.", "r²SCAN can give a metal moments that are too large, or that the real one lacks, and can choose the wrong order."], "structure": {"cell": {"a": 3.901, "c": 15.653}, "sites": [["V", "1a", 0, 0, 0], ["Rh", "1b", 0, 0, 0.5], ["Rh", "2g", 0, 0, 0.2519], ["Pt", "1c", 0.5, 0.5, 0], ["Pt", "1d", 0.5, 0.5, 0.5], ["Pt", "2h", 0.5, 0.5, 0.248], ["Pt", "4i", 0, 0.5, 0.1219], ["Pt", "4i", 0, 0.5, 0.3749]], "relaxed_in": "r²SCAN", "starting_structure": "a calculated one from the Alexandria database"}, "values": {"plasma_frequency_eV": 5.03, "rms_fermi_velocity_1e5_m_per_s": 3.28, "resistivity_times_mean_free_path_1e-16_ohm_m2": 7.34, "lowest_plasma_frequency_eV": 4.08, "highest_plasma_frequency_eV": 5.44, "resistivity_times_mean_free_path_along_best_axis_1e-16_ohm_m2": 6.46, "resistivity_times_mean_free_path_along_worst_axis_1e-16_ohm_m2": 10.1, "spin_polarisation_of_current_percent": -9}, "ground_state": {"method": "r²SCAN", "program": "dft", "energy_above_hull_meV_per_atom": 32, "magnetic_order": "ferrimagnetic"}, "notes_on_the_results": {"notes": ["The plasma frequency is 5.44 eV in the ab plane and 4.08 along c, with a root mean square of 5.03.", "The resistivity times λ is 6.46 × 10⁻¹⁶ Ω m² in the ab plane and 10.1 along c, with a harmonic mean of 7.34.", "The mean plasma frequency is 3.38 eV for the majority spin and 3.72 eV for the minority spin, which add in squares. In these sums the two spins have 0.56 and 0.78 states per eV and atom, with root-mean-square velocities of 3.41 and 3.18 × 10⁵ m/s. With one relaxation time, the current's spin polarisation is 9%, in favour of the minority spin."]}, "run_times": {"this_property": ["r²SCAN single point with band energies, 75 runs (16 atoms, 864 k-points, spin-polarised): from 33 s (bands at 44 k-points) to 3.0 min (bands at 278 k-points) on 16 vCPUs, summing to 2.2 h.", "BoltzTraP2, band interpolation and Boltzmann transport, 5 runs (16 atoms): from 5 s (40 bands, 44 irreducible k-points) to 30 s (41 bands, 1,467 irreducible k-points) on 4 vCPUs (Intel Xeon), summing to 61 s.", "BoltzTraP2, band interpolation and Boltzmann transport, 2 runs (16 atoms, 41 bands): 1.8 min (3,900 irreducible k-points) and 12 min (10,710 irreducible k-points) on 32 vCPUs.", "Together these used 42 vCPU-hours."]}}